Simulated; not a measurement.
{"formula": "C7H12CuN5S3", "space_group": "P2_1/m", "property": "relaxed structure and formation energy", "method": {"name": "r²SCAN+rVV10", "program": "dft", "known_error": "On molecular and organic crystals with hydrogen in our tests, none with a Hubbard U, it put 14 formation energies 0.1 eV per atom below their measured enthalpies, and made volumes 5% too small, on average. Its competing phases and elements may have used any of our builds. Put on one zero, their energies agreed within 0.13 meV per atom in nine of ten, but about one magnetic run in fifty ended in another state."}, "notes": ["The hull is built from a list of measured and predicted phases of these elements, in the same method. Most of those were relaxed by a learned potential and then loosely by DFT, which in a few left the potential's cell as it was.", "In our tests the cohesive energies of 22 transition metals missed by 0.4 eV per atom on average, and a compound carries its elements' errors in proportion.", "The formation energy leaves out zero-point energy, which matters with so much hydrogen, and in our tests those of compounds rich in N–H bonds lay 0.06 to 0.19 eV per atom below their measured enthalpies.", "The cohesive energy is relative to free atoms, and not to free molecules.", "An organic compound can lie far above the hull and still keep, since its bonds change only over high barriers.", "The groups are judged by their atoms' distances, and leave out bonds to metals.", "A label such as C1 counts that element's sites, in the structure's order.", "The formation energy is relative to fcc Cu, graphite, N₂ molecules, H₂ molecules and orthorhombic S₈.", "Our list of phases has no other structure of this formula, so none was compared.", "r²SCAN+rVV10 puts Cu's and Ag's filled d levels too high, so such a compound's gap is typically 0.6 to 1.1 eV too narrow, and can close."], "values": {"formation_energy_eV_per_atom": -0.111, "energy_above_hull_meV_per_atom": 140, "cohesive_energy_eV_per_atom": 4.37, "band_gap_eV": 3.3, "gap_is_direct": false, "least_direct_gap_eV": 3.34, "density_g_per_cm3": 1.85, "volume_Å3_per_atom": 10.43, "magnetic_order": "none", "covalent_groups_of_non_metals_per_formula_unit": {"CNS": 1, "C3H6N2S": 2}, "dimensions_of_bonding": 0, "is_polar": false, "nearest_neighbours_Å": {"N–H": 1.01, "C–H": 1.09, "C–N": 1.19, "C–S": 1.61, "Cu–N": 1.92}, "neighbours": {"Cu": "1 N at 1.92 Å and 2 S at 2.19 Å [CuNS₂ trigonal plane]", "C1": "1 N at 1.19 Å and 1 S at 1.61 Å (N–C–S 178°)", "C2 and C4": "2 H at 1.09 Å (109° apart), 1 N at 1.46 Å and 1 C at 1.54 Å (N–C–C 102°)", "C3": "2 N at 1.33 and 1.34 Å (110° apart) and 1 S at 1.71 Å", "N1": "1 C at 1.19 Å and 1 Cu at 1.92 Å (C–N–Cu 147°)", "N2 and N3": "1 H at 1.01 Å and 2 C at 1.33 to 1.46 Å (C–N–C 112°)", "H1, H2, H4 and H5": "1 C at 1.09 Å", "H3": "1 N at 1.01 Å, facing 1 N at 2.06 Å (N–H···N 157°)", "H6": "1 N at 1.01 Å, facing 1 S at 2.59 Å (N–H···S 148°)", "S1": "1 C at 1.61 Å", "S2": "1 C at 1.71 Å and 1 Cu at 2.19 Å (C–S–Cu 107°)"}, "lowest_mixture_of_other_formulas": [{"formula": "(NH4)2S", "space_group": "Fm-3m", "share_of_atoms": 0.377, "formation_energy_eV_per_atom": -0.377, "structure_is_from": "OQMD"}, {"formula": "C3H6N6", "space_group": "P2_1/c", "share_of_atoms": 0.238, "formation_energy_eV_per_atom": -0.23}, {"formula": "C", "share_of_atoms": 0.202}, {"formula": "(NH4)2S5", "space_group": "P2_1/c", "share_of_atoms": 0.112, "formation_energy_eV_per_atom": -0.3, "structure_is_from": "the Materials Project"}, {"formula": "CuS", "space_group": "R-3m", "share_of_atoms": 0.071, "formation_energy_eV_per_atom": -0.291, "structure_is_from": "our own calculations"}], "energy_above_that_mixture_meV_per_atom": 140}, "structure": {"cell": {"a": 5.918, "b": 14.506, "c": 6.945, "beta": 101.44}, "sites": [["Cu", "2e", 0.1602, 0.25, 0.2601], ["C", "2e", 0.6909, 0.25, 0.005], ["C", "4f", 0.0204, 0.1128, 0.7411], ["C", "4f", 0.1412, 0.0336, 0.2771], ["C", "4f", 0.2126, 0.0402, 0.7943], ["N", "2e", 0.8361, 0.25, 0.1504], ["N", "4f", 0.0821, 0.5451, 0.8004], ["N", "4f", 0.1847, 0.5553, 0.317], ["H", "4f", 0.0059, 0.1562, 0.8666], ["H", "4f", 0.0456, 0.1569, 0.6197], ["H", "4f", 0.1535, 0.609, 0.8122], ["H", "4f", 0.3246, 0.0545, 0.9356], ["H", "4f", 0.3172, 0.0352, 0.6819], ["H", "4f", 0.3435, 0.5806, 0.3733], ["S", "2e", 0.5021, 0.25, 0.8033], ["S", "4f", 0.3452, 0.119, 0.3185]], "relaxed_in": "r²SCAN+rVV10", "before_relaxation": {"source": "a measured one from the Crystallography Open Database", "space_group": "P2_1/m", "cell": {"a": 6.021, "b": 14.553, "c": 7.147, "beta": 102.48}, "sites": [["Cu", "2e", 0.1666, 0.25, 0.2625], ["C", "2e", 0.6945, 0.25, 0.0028], ["C", "4f", 0.0177, 0.113, 0.7399], ["C", "4f", 0.1445, 0.0326, 0.2813], ["C", "4f", 0.2056, 0.0402, 0.7962], ["N", "2e", 0.8411, 0.25, 0.1418], ["N", "4f", 0.0759, 0.5452, 0.7853], ["N", "4f", 0.187, 0.5563, 0.3097], ["H", "4f", 0.0119, 0.1546, 0.8483], ["H", "4f", 0.0398, 0.1498, 0.6289], ["H", "4f", 0.1377, 0.5992, 0.8192], ["H", "4f", 0.296, 0.0509, 0.9275], ["H", "4f", 0.3086, 0.0398, 0.7054], ["H", "4f", 0.324, 0.5788, 0.3537], ["S", "2e", 0.5006, 0.25, 0.8056], ["S", "4f", 0.3489, 0.1168, 0.3245]]}}, "measured": ["Measured at 100 K: a = 6.021 Å, b = 14.553 Å, c = 7.147 Å and β = 102.48° (Bowmaker et al., Chemical communications (Cambridge, England), 2009; COD 7104327). The relaxed volume is 4.4% smaller. In the measured cell, the relaxed fractional coordinates put every atom but H within 0.11 Å of its measured place, and every H within 0.20 Å. A measured place of H is often rough, above all where it was found with X-rays, which hardly see H and put it too near the atom that it is bonded to."], "notes_on_the_results": {"notes": ["DFT reaches this structure both by itself and after a learned potential has taken the relaxation's first steps. No distortion of lower symmetry was looked for, except any that an order of spins or orbitals brings, so the crystal may be unstable against one.", "The strongest bonds, judged by their lengths, form separate CuC₇N₅H₁₂S₃ groups, and the shortest contact between those is H–H at 2.22 Å. Between atoms other than H it is N–N at 3.38 Å.", "The CuS in the mixture lies 8 meV per atom below a measured form, which is in space group P6_3/mmc (COD 9009723).", "No moments survive from a start with parallel spins.", "The band gap is indirect, from the zone-boundary point k = (0.5, 0, 0) to the zone-boundary point k = (0, 0, 0.5). The least direct gap lies at a point near k = (0.05, 0, −0.45). Here k is in the reciprocal axes of the conventional cell."]}, "run_times": {"relaxation_and_ground_state": ["The learned potential PET-MAD, first guess at the structure, which DFT may not use (56 atoms): 29 s on 4 vCPUs (Intel Xeon).", "r²SCAN+rVV10 single point, 2 runs (56 atoms, 16 k-points, spin-polarised): 14 to 15 s each on 16 vCPUs (AMD EPYC).", "r²SCAN+rVV10 relaxation, 4 runs (56 atoms): from 15 s (12 k-points, 8 steps) to 36 s (16 k-points, 13 steps) on 16 vCPUs (AMD EPYC), summing to 83 s.", "r²SCAN+rVV10 single point with band energies, 4 runs (56 atoms, 18 k-points): from 13 s (bands at 20 k-points) to 24 s (bands at 58 k-points) on 16 vCPUs (AMD EPYC), summing to 66 s.", "Together these used 49 vCPU-minutes."]}}